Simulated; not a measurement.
{"formula": "CuAlS2", "space_group": "P-4m2", "property": "point defect", "of": {"defect": "Al on Cu's site"}, "method": {"name": "HSE06 supercell at one k-point, with the atoms held where r²SCAN left them after a search in PBEsol, and corrected for its size", "program": "VASP 6.6.1, with our DFT code for the band gap and the permittivities, and pydefect 0.10.1 for the correction"}, "notes": ["Charges from +2 to 0 were calculated, in a supercell of 48 atoms whose images lie 9.9 Å apart. There, at one mean-value k-point, away from Γ, VASP relaxed ten defect structures with PBEsol, and then, with r²SCAN, the best at each charge that the defect held. A relaxation stops, often at its first step in the second functional, once it is predicted to gain under 4 meV more in the first or 8 meV in the second, and that gain is counted. One that runs out of steps may have up to 50 meV left. The size correction (after Kumagai and Oba) uses a static permittivity of 7.7 to 8.2 by axis.", "Only the nearest neighbours are listed, so longer bonds may be left out.", "The remaining notes are on the crystal's structure and ground state.", "r²SCAN puts Cu's and Ag's filled d levels too high, so such a compound's gap is typically 0.6 to 1.1 eV too narrow, and can close."], "caution": "Some of these results are doubtful; see the notes after them.", "structure": {"cell": {"a": 3.709, "c": 5.326}, "sites": [["Cu", "1a", 0, 0, 0], ["Al", "1c", 0.5, 0.5, 0.5], ["S", "2g", 0, 0.5, 0.2529]], "relaxed_in": "r²SCAN", "starting_structure": "a calculated one from the Open Quantum Materials Database"}, "values": {"host_band_gap_eV": 2.76, "stable_charges": [2, 0], "further_charges_may_be_stable": true, "transition_levels": [{"charges": "+2/0", "above_valence_band_eV": 1.78, "below_conduction_band_eV": 0.98}]}, "ground_state": {"method": "r²SCAN", "program": "our DFT code", "energy_above_hull_meV_per_atom": 13, "magnetic_order": "none"}, "notes_on_the_results": {"notes": ["VASP then ran HSE06 on three of the defect's structures and on the perfect cell, with the atoms held. Those are the states that were stable in r²SCAN or might become so, and the hybrid hasn't tested any other charge. The valence-band top is the perfect cell's highest level, moved by r²SCAN's step from its k-point to the true top, and the gap of 2.8 eV is HSE06's by our DFT code.", "As the Fermi level rises through the gap, the defect's charge goes from +2 to 0. (+2/0) lies 1.78 eV above the valence-band top and 0.98 eV below the conduction-band bottom. It takes more than one electron at once (negative U), and there the charge +1 lies 0.18 eV higher. No negative state was found to be stable in the gap.", "Counting from the valence-band top, the study from r²SCAN's energies, in the same gap, has (+2/0) at 1.81 eV.", "At a charge of +2, it has 4 S at 2.26 Å, where Cu had 4 S at 2.29 Å. At a charge of 0, it has 3 S at 2.29 to 2.34 Å and 2 Al at 2.72 Å, where Cu had 4 S at 2.29 Å (of which 1 S is now 2.94 Å away), and lies 0.8 Å off the site.", "No run was made at a negative charge, since the search stops where PBEsol shows no level of the defect's own for more electrons, so such a state isn't ruled out.", "HSE06 often makes so wide a gap too narrow, by a few tenths of an eV or, in the widest, by over 2 eV, so levels may lie further from one edge or both than is given, and one just inside the true gap may be missed.", "The remaining notes are on the crystal's structure and ground state.", "The crystal lies 13 meV per atom above another structure of this formula, a measured one (COD 9009930) in space group I-42d."], "on_the_method": {"known_error": "This sort of defect wasn't checked systematically, but donors' levels deeper than 0.1 eV were 0.3 eV from measured ones on average, and anion vacancies' 0.5 eV."}}, "run_times": {"this_property": ["Our DFT code, r²SCAN single point (4 atoms, 108 k-points): 5 s on 4 vCPUs (AMD EPYC).", "Our DFT code, HSE06 single point with band energies (4 atoms, 108 k-points, bands at 1 k-point): 11 s on 16 vCPUs (AMD EPYC).", "Our DFT code, r²SCAN single point with band energies (4 atoms, 256 k-points, bands at 4 k-points): 6 s on 4 vCPUs (AMD EPYC).", "Our DFT code, r²SCAN DFPT Γ-point phonons, permittivity and Born charges with their ground state (4 atoms, 192 k-points, further k-points of its own for the field's response): 41 s on 4 vCPUs (AMD EPYC).", "pydefect, finite-size charge corrections, 17 runs: 2 to 3 s each on 4 vCPUs, summing to 40 s.", "Its runs, timed or not, include those on the perfect crystal, and the semilocal search for the defect's structures."]}}